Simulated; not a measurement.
{"formula": "MnRhSn4", "space_group": "I422", "property": "altermagnetism and spin splitting", "method": {"name": "r²SCAN", "program": "dft", "known_error": "Its classing of a given order agreed with a second analysis for all 137 antiferromagnets in our tests, so it is as sure as the calculated order and structure."}, "notes": ["In the calculated order, spins are opposed in all of the Mn–Mn pairs at 5.44 Å and in none at 5.51 Å. The real crystal's pattern can be another.", "The values leave out spin–orbit coupling.", "The remaining notes are on the crystal's structure and ground state.", "r²SCAN puts grey tin, the reference for Sn, about 0.1 eV per atom too far below white tin, the metal (against the real difference in Mehl et al., arXiv:2010.07168). So a metal's formation energy can be about 0.1 eV too high for each Sn atom, as our fit to measured intermetallics also finds, with a wide scatter. That changes its energy above the hull only where elemental Sn is a competing phase.", "r²SCAN can give a metal moments that are too large, or that the real one lacks, and can choose the wrong order."], "structure": {"cell": {"a": 6.63, "c": 5.51}, "sites": [["Mn", "2a", 0, 0, 0], ["Rh", "2b", 0, 0, 0.5], ["Sn", "8j", 0.3398, 0.8398, 0.25]], "relaxed_in": "r²SCAN", "starting_structure": "a calculated one from the Open Quantum Materials Database"}, "values": {"is_altermagnet": false, "largest_spin_moment_within_a_sphere_μB": 3.51}, "ground_state": {"method": "r²SCAN", "program": "dft", "energy_above_hull_meV_per_atom": 63, "magnetic_order": "antiferromagnetic"}, "notes_on_the_results": {"notes": ["It isn't an altermagnet, since a translation takes one spin's atoms to the other's, which makes the two spins' bands the same at every k-point. None of the orders that were searched is one."]}}